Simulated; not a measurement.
{"formula": "Fr2LiCr3F12", "space_group": "R-3m", "property": "orbital make-up of the electronic states", "method": {"name": "r²SCAN+U (U = 1 eV on Cr), with Löwdin's projections of the states", "program": "our DFT code", "known_error": "In our tests on eleven compounds of Cr to Ni, VASP's U, which acts on other orbitals than our DFT code's, gave the d states 1 to 9 points more of the valence edge, in one made the lowest empty state another band's, and moved the d states' centre up by up to 0.4 eV and the anion's p down by up to 0.6 in the five where those were compared, while another choice of orbitals often changes a share by 10 to 60% of itself."}, "notes": ["Our DFT code projects the states on free atoms' orbitals, made orthogonal by Löwdin's method, and our own script averages over energy, so counts and shares are approximate.", "A shell's centre is the mean energy of the middle 80% of its filled states, over all its element's atoms, and its marks are the means around their 10% and 90% points. Its count includes its share of the bonds, so a formally empty shell has one too.", "What a shell has below the lowest energy that is counted, as in the 2s bands of N, O and F, is left out, so its count can be short.", "Energies are from the valence-band top, and states are counted down to −12 eV. A shell may have gaps between its marks, so its centre is a mean and needn't be a level. Weight in a distant band can pull a mark far out, and the centre too.", "The U lowers the filled states of the shell that it acts on and raises the empty ones, so these figures depend on its size.", "The shares of the highest filled and the lowest empty state are means over any states that are degenerate with them. Those within 0.3 eV can differ, since a flatter band nearby can outweigh that state.", "The rest of the states lies in shells that aren't named, such as most elements' outer s, or in no orbital, as between the atoms. Most metals' empty p shells aren't projected on, so their neighbours' counts and shares take in part of that weight.", "The values leave out spin–orbit coupling.", "The remaining notes are on the crystal's structure and ground state.", "Nearly all the compounds of Fr from which the hull is built are copies of like elements' compounds, so a missing competing phase is likelier than usual.", "In our tests on five chlorides and bromides, the gap in r²SCAN with a U was up to 1.5 eV too narrow. We have tested no fluoride, whose gap may be several eV too narrow.", "r²SCAN+U can choose the wrong magnetic order, or give one to a crystal that really has none."], "caution": "The crystal's structure or ground state is in some doubt; see the notes after the results.", "structure": {"cell": {"a": 7.258, "c": 17.973}, "sites": [["Fr", "6c", 0, 0, 0.37], ["Li", "3a", 0, 0, 0], ["Cr", "9d", 0.5, 0, 0.5], ["F", "18h", 0.1282, 0.8718, 0.1866], ["F", "18h", 0.1333, 0.8667, 0.9347]], "relaxed_in": "r²SCAN+U (U = 1 eV on Cr)", "starting_structure": "a guess, made by putting other elements into another crystal's structure, with its cell estimated from like compounds, by learned potentials and a fit to DFT's volumes"}, "values": {"filled_shells": {"Cr 3d": {"electrons_per_atom": 3.9, "centre_eV": -2.24, "lower_mark_eV": -5.8, "upper_mark_eV": -0.1}, "F 2p": {"electrons_per_atom": 5.7, "centre_eV": -3.68, "lower_mark_eV": -5.8, "upper_mark_eV": -2.0}}, "shares_within_0.3_eV_of_the_valence_band_top_percent": {"Cr 3d": 62, "F 2p": 34, "the rest": 4}, "shares_within_0.3_eV_of_the_conduction_band_bottom_percent": {"Cr 3d": 79, "F 2p": 11, "the rest": 9}, "shares_of_the_highest_filled_state_percent": {"Cr 3d": 63, "F 2p": 32, "the rest": 5}, "shares_of_the_lowest_empty_state_percent": {"Cr 3d": 81, "F 2p": 10, "the rest": 9}, "other_spins_edge_below_the_valence_band_top_eV": 1.89, "other_spins_edge_above_the_conduction_band_bottom_eV": 1.01, "top_and_bottom_have_opposite_spins": false}, "ground_state": {"method": "r²SCAN+U", "program": "our DFT code", "energy_above_hull_meV_per_atom": 0, "magnetic_order": "ferromagnetic", "kind_of_order_is_decided_in_this_method": false}, "notes_on_the_results": {"notes": ["The remaining notes are on the crystal's structure and ground state.", "The magnetic order is undecided, since the lowest states are too close to rank with confidence."]}, "run_times": {"this_property": ["Our DFT code, r²SCAN+U single point with density of states (18 atoms, 5×5×5 k-mesh, 10×10×10 k-mesh for the density of states, spin-polarised): 82 s on 16 vCPUs (Intel Xeon)."]}}